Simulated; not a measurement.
{"formula": "TaCu2Zn3", "space_group": "P4/mmm", "property": "optical response and colour of a metal", "method": {"name": "r²SCAN", "program": "dft", "known_error": "In our tests on 21 metals, its reflectance near 633 nm missed the measured one by 4 percentage points in the median, but by 19 to 28 in copper, TiN and AuAl₂, and in an earlier test by 38 in VN."}, "notes": ["The spectrum is that of independent particles, without local fields or spin–orbit coupling. The free electrons' damping isn't calculated, but taken as 0.1 eV. The transitions between bands are smeared by 0.1 eV, and their lifetimes, which would smooth peaks and dips, are left out.", "A reflectance is a flat surface's at normal incidence, and the colour is that of its mirror reflection in daylight. They and ε are means over polarisations. The film is free-standing and has that mean ε, and the sunlight is AM1.5G. The sphere is far smaller than the wavelength, and a value for a range is a mean over photon energy. The dip is the lowest clear local minimum from 390 to 750 nm, and its place is only rough.", "r²SCAN puts the filled d bands of Cu too high, so any transitions from them begin too low, in a true metal by some tenths of an eV.", "The lowest plasmon is taken as the first energy at which ε₁ rises through zero with an ε₂ under 2, or under 5 if that zero is sharp. The strongest peak of energy loss can lie far higher. Over 8 eV ε₁ often grazes zero, so the plasmon can be many eV wide, and another zero could have counted. Its energy hasn't been tested against measurement."], "structure": {"cell": {"a": 2.857, "c": 9.936}, "sites": [["Ta", "1a", 0, 0, 0], ["Cu", "2g", 0, 0, 0.3466], ["Zn", "1d", 0.5, 0.5, 0.5], ["Zn", "2h", 0.5, 0.5, 0.1954]], "relaxed_in": "r²SCAN", "starting_structure": "a calculated one from the Alexandria database"}, "values": {"unscreened_plasma_energy_of_free_electrons_eV": 6.27, "least_unscreened_plasma_energy_over_polarisations_eV": 5.05, "polarisation_of_plasmon_and_onset": "across c", "lowest_plasmon_eV": 15.95, "interband_onset_eV": null, "reflectance_percent": {"450 nm": 46, "550 nm": 50, "633 nm": 53, "650 nm": 54}, "permittivity_at_633_nm": {"ε1": -3.2, "ε2": 14}, "dip_in_reflectance": {"wavelength_nm": 400, "reflectance_percent": 45}, "interband_ε2": {"0.5 eV": 64, "0.75 eV": 40, "1 eV": 27, "1.25 eV": 22, "1.5 eV": 16, "2 eV": 13, "3 eV": 13, "5 eV": 8.2}, "plasmonic_quality_−ε1/ε2_at_633_nm": 0.23, "colour_CIELAB": {"L*": 76, "a*": 1, "b*": 4, "C*": 4}, "sunlight_absorbed_by_an_opaque_piece_percent": 36, "daylight_through_a_10_nm_film_percent": 31, "width_of_hyperbolic_range_eV": 0.0, "absorption_of_a_small_sphere_in_water_um2_per_um3": {"400 to 700 nm": 18, "700 to 1350 nm": 5.2}, "mean_interband_ε2_from_800_to_2500_nm": 31}, "ground_state": {"method": "r²SCAN", "program": "dft", "energy_above_hull_meV_per_atom": 39, "magnetic_order": "none"}, "notes_on_the_results": {"notes": ["The free electrons' plasma energy is 6.27 eV (6.8 across c and 5.0 along c). The plasmon is given for light polarised across c, where the crystal conducts best. That polarisation's ε₁ first rises through zero at 2.53 eV, but with an ε₂ of 12 that is too damped to count as a plasmon. The lowest zero that is sharp, or has little loss, is the plasmon at 15.95 eV.", "Up to 8 eV, the mean ε₂ of the transitions between bands has a local peak of 16 at 3.6 eV. For light polarised across c, the ε₂ of the transitions between bands is already over 1 at 0.3 eV, the lowest energy that is looked at, so no onset is given. A clear window, in which it stays under 1 just above the plasmon, is looked for only where the plasmon lies under 5 eV.", "At 633 nm, depending on the polarisation, it reflects 54% across c and 51% along c, a contrast of 3 points.", "The absorption of a small sphere of it in water has no strong, clear peak between 0.5 and 5 eV, but rises to 65 μm² per μm³ by 5 eV. The sphere's plasmon needs ε₁ near −3.5 and a small ε₂.", "From 2.57 eV to 3.09 eV, ε₁ is negative for one polarisation and positive for another, and that is the widest of several such stretches. But to count as hyperbolic it has to be larger in size than ε₂ in both, and no such range is 0.05 eV wide. Within that stretch it comes nearest at 2.88 eV, where ε is 1.5 + 13i across c and −0.46 + 15i along c."]}, "run_times": {"this_property": ["r²SCAN single point with independent-particle optics (6 atoms, 726 k-points, 363-point k-mesh for the optics, 76 bands, k·p interpolation between the k-points): 52 s on 4 vCPUs (AMD EPYC)."]}}